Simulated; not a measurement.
{"film": "amorphous InGaZnO₄", "defect": "an oxygen vacancy", "method": "Plane-wave PAW DFT in VASP 6.6.1, with the potentials In_d, Ga_d_GW, Zn, O and H, at 450 eV, in a periodic amorphous cell of about 72 metal atoms, made self-consistent at the one k-point (¼, ¼, ¼). Each run begins with a rough one in PBEsol, which in a charged cell gives a BRMIX warning, as it starts from neutral atoms. Every run is a single point at a structure that r²SCAN relaxed in our DFT code, in a cell that a learned potential had quenched. A defect's structure is a minimum from a search about one site. It needn't be the lowest there, nor its charge the stable one. The cell has one defect for about 100 O, and a uniform background cancels any charge. Its O are matched to the perfect film's by the least movement, which also names any vacant site, and a distance from the defect is from the nearest of that site and its H. r²SCAN and LAK are meta-GGAs, and HSE06 is a screened hybrid. A quadrupole coupling, as NMR sees it, is C_Q = eQV_zz/h, where V_zz is the largest principal value in size of the electric field gradient at the nucleus, with the atoms at rest and no spin. η is that tensor's asymmetry, from 0 to 1, and near 1 the sign of C_Q means little. Q is 2.85783 for ²H, −25.58 for ¹⁷O, 772 for ¹¹⁵In, 107 for ⁷¹Ga and 122 for ⁶⁷Zn, in mb (Pyykkö, Mol. Phys. 116, 1328, 2018), the last good to 8%. The cores are frozen, so their polarisation is left out. The atoms described are any H, any hydroxyl's O, the nearest metal to any H on metal and, where electrons are trapped, the nearby metal or pair of metals whose spheres gain most s electrons in r²SCAN. Beside an H, those must also match the metals that hold the electrons in our DFT code. If that leaves no O or no metal, the most changed one is added, which is that within 4 Å whose 1s level the defect moves most, up or down. In, Ga and Zn count as bonded to O within 2.65, 2.35 and 2.5 Å, and to H within 2.45, 2.2 and 2.25, and H to O within 1.3.", "film's_making": "The film is modelled by 8 cubic, periodic and stoichiometric cells of 168 atoms, with no surface and no hydrogen of their own. A learned potential cooled each from a melt, at 10 K/ps from 1,900 to 700 K, at no pressure. r²SCAN relaxed the cells to zero pressure, though a cube keeps a shear stress of about 1 GPa, and aged them: it put a vacancy (neutral, and +2) or a proton at each O, or a hydride beside each metal atom, relaxed, undid that and relaxed again, and kept any form that was over 0.04 eV lower with no O–O or metal–metal bond. A wider search can still find lower ones. A sputtered or ALD film isn't made so, and its structure may differ.", "known_errors": "Against PySCF's r²SCAN with all electrons in 11 small molecules, the gradients at In, Ga and Zn were on average 10 to 12% too small with the usual potentials, and 2 to 4% with semicore ones, which free the next s and p shells. With either they were about 4% too small at O, and 3% too large at H. In four cells of amorphous InGaZnO₄, semicore potentials raised In's by 10%, Ga's by 9% and Zn's by 4%. No value here is corrected for that. In five defects' cells with the usual potentials, a cutoff of 600 eV or four k-points moved an element's in r²SCAN by under 1% on average. No larger cell was tried, and no second code has repeated a film.", "lab_check": "Against seven measured couplings of Zn, Ga and O in crystalline oxides and hydroxides, r²SCAN's median miss was 20%, which misses our bar of 15%, LAK's 20% and HSE06's 18%. r²SCAN's were 20 to 26% too small at three Ga, 43% at the one Zn, and up to 17% too large at three O. With semicore potentials, which we tried afterwards, its median miss was 18%. We found none at In or H, or in a film.", "series": "Quadrupole couplings: oxygen vacancies in amorphous InGaZnO₄", "cell": {"name": "cell 5, site 89", "atoms_with_no_defect": "In24 Ga24 Zn24 O96", "side_Å": 12.84, "film's_density_g/cm³": 5.84}, "charge": "+2", "metals_about_the_vacant_site_in_the_perfect_film": "InZn3", "atoms_within_4_Å_of_the_defect_or_described_below,_by_their_numbers_in_this_cell,_xyz_in_Å": "the vacant site: 0.00 0.00 0.00; Zn 54: -0.78 1.78 0.26; In 19: -1.40 -1.72 -0.02; O 93: -2.29 0.32 -0.13; O 88: -0.23 -1.40 -1.87; Zn 56: 1.23 -0.09 -2.08; O 98: 1.00 2.12 0.84; O 163: 2.62 -0.38 -0.36; Zn 61: 2.31 0.62 1.34; O 114: -2.14 -1.45 1.94; O 81: 1.50 -0.29 2.87; O 82: 0.02 -3.26 -0.12; Zn 57: -0.44 -1.27 3.03; O 137: -1.54 2.86 -1.20; Ga 37: 1.03 -2.85 -1.70; O 85: 2.32 1.58 -2.23; O 87: -2.15 2.46 1.58; O 121: -2.96 -2.05 -1.38; Ga 25: -3.48 -0.09 -1.67; In 4: 2.50 2.97 -0.50; In 20: -3.38 0.34 1.97; O 102: 0.29 0.67 -3.87", "about_this_form": ["The film doesn't go back once this defect is undone, so its changes include a lasting rearrangement."], "nuclei": [{"nucleus": "¹⁷O of atom 85", "is": "the most changed O within 4 Å", "neighbours_(and_how_many_O_each_metal_has)": "Ga at 1.93 Å (4 O), Zn at 2.01 Å (5 O), Zn at 2.06 Å (4 O), In at 2.23 Å (6 O)", "from_the_defect_Å": 3.59, "in_the_perfect_film": "Ga at 1.90 Å (4 O), Zn at 2.04 Å (5 O), Zn at 2.12 Å (5 O), In at 2.17 Å (6 O)", "moved_from_there_Å": 0.16, "in_the_perfect_film_in_r²SCAN": {"C_Q_MHz": -2.88, "η": 0.54}, "C_Q_MHz": {"r²SCAN": -2.56, "LAK": -2.39, "HSE06": -2.7}, "η": {"r²SCAN": 0.85, "LAK": 0.79, "HSE06": 0.89}}, {"nucleus": "⁶⁷Zn of atom 54", "is": "the most changed metal within 4 Å", "neighbours": "O at 1.90, 1.96, 2.02 and 2.14 Å; nearest metal In at 2.82 Å", "from_the_defect_Å": 1.96, "in_the_perfect_film": "O at 1.94, 1.95, 1.97 and 2.02 Å; nearest metal Zn at 2.84 Å", "moved_from_there_Å": 0.31, "in_the_perfect_film_in_r²SCAN": {"C_Q_MHz": -18.2, "η": 0.98}, "C_Q_MHz": {"r²SCAN": -22.0, "LAK": -22.2, "HSE06": -23.3}, "η": {"r²SCAN": 0.81, "LAK": 0.81, "HSE06": 0.77}}], "other_atoms_within_4_Å": {"columns": "the atom (and its neighbours), its distance from the defect in Å, C_Q in MHz in the perfect film in r²SCAN, the same here in r²SCAN, LAK and HSE06, and η here in r²SCAN", "rows": ["In 19 (5 O) 2.22 114 302 297 321 0.29", "O 93 (In2GaZn, was In3Ga) 2.31 -3.22 -2.79 -2.76 -2.75 0.74", "O 88 (In2GaZn, was InGaZn2) 2.35 2.71 2.65 2.63 2.69 0.71", "Zn 56 (5 O) 2.42 19.3 -22.6 -22.9 -23.5 0.45", "O 98 (InZn3) 2.48 0.94 -2.59 -2.48 -2.61 0.53", "O 163 (InZn3) 2.68 4.08 2.95 2.84 3.06 0.26", "Zn 61 (4 O) 2.74 18.9 -16.9 -17.2 -17.7 0.88", "O 114 (In2Zn2) 3.24 2.08 2.44 2.40 2.45 0.64", "O 81 (InZn3) 3.25 3.47 -2.26 -2.05 -2.44 0.93", "O 82 (InGaZn) 3.26 3.64 -3.04 -2.86 -3.21 0.94", "Zn 57 (4 O) 3.32 33.4 29.0 29.5 29.4 0.93", "O 137 (In2Zn, was In3Zn) 3.46 2.14 4.10 3.77 4.33 0.69", "Ga 37 (5 O, was 4 O) 3.48 14.7 -15.9 -16.1 -16.2 0.91", "O 87 (In2GaZn, was InGaZn) 3.63 3.72 -3.15 -2.96 -3.30 0.27", "O 121 (In3Ga) 3.86 -1.18 2.04 2.03 2.01 0.84", "Ga 25 (5 O) 3.86 -8.8 5.8 5.8 6.0 0.80", "In 4 (6 O) 3.92 99 -123 -121 -130 0.39", "In 20 (6 O, was 5 O) 3.92 -215 219 217 231 0.24", "O 102 (InGaZn2) 3.94 -2.93 2.88 2.58 3.08 0.94"]}, "run_times": ["r²SCAN ground state, with core levels and field gradients, in VASP, 2 runs (167 to 168 atoms): 502 to 770 s each on 16 vCPUs (AMD EPYC).", "LAK ground state, with core levels and field gradients, in VASP (167 atoms): 683 s on 16 vCPUs (Intel Xeon).", "HSE06 ground state, with core levels and field gradients, in VASP (167 atoms): 3,488 s on 16 vCPUs (AMD EPYC)."]}